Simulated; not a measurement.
{"formula": "KLi2BO3", "space_group": "Pnma", "property": "surface energy and band edges", "of": {"face": "(1 0 0)", "termination": "K, with O at 0.35 Å beneath it as cut"}, "method": {"name": "r²SCAN on a slab, with HSE06 for the band edges that are marked so", "program": "dft", "known_error": "In our tests on ten faces, ionisation energies were on average 0.4 eV off in HSE06 and 0.8 in r²SCAN, and up to 1.1 and 1.7 too low (MgO), and seven faces' affinities 0.3 and 0.4 eV off on average, and up to 0.9 and 1.2; the surface energy is untested."}, "notes": ["The cut isn't flat, but goes round some atoms.", "The cut breaks 19.5 K–O (2.74 to 3.39 Å) and 9.7 Li–O (1.95 Å) bonds per nm², for the two new faces together.", "The slab is bare and stoichiometric. A learned potential (PET-OMat) chose its cut and starting positions, from which r²SCAN relaxed it, with its middle held. A reconstruction may have been missed.", "The remaining notes are on the crystal's structure and ground state.", "The gap in r²SCAN is typically 20 to 30% too narrow, by our tests."], "values": {"surface_energy_J_per_m2": 0.63, "ionisation_energy_eV": 4.57, "electron_affinity_eV": -0.34, "ionisation_energy_hse06_eV": 5.42, "electron_affinity_hse06_eV": -0.55, "tensile_surface_stress_averaged_over_directions_N_per_m": -0.3, "outer_atoms_move_out_from_slab_middle_A": {"K": -0.5}}, "structure": {"cell": {"a": 7.924, "b": 6.382, "c": 6.433}, "sites": [["K", "4c", 0.0061, 0.25, 0.1042], ["Li", "8d", 0.1402, 0.0398, 0.5344], ["B", "4c", 0.3454, 0.25, 0.8292], ["O", "4c", 0.4621, 0.25, 0.9924], ["O", "8d", 0.2111, 0.5597, 0.2571]], "relaxed_in": "r²SCAN", "starting_structure": "a measured one from the Crystallography Open Database", "slab": {"atoms": 84, "thickness_A": 23.8, "surface_cell": {"a": 6.38, "b": 6.43, "gamma": 90.0}}}, "ground_state": {"method": "r²SCAN", "program": "dft", "energy_above_hull_meV_per_atom": 0, "magnetic_order": "none"}, "notes_on_the_results": {"notes": ["The slab's lowest empty level lies 0.8 eV below the crystal's conduction band. It isn't counted as a state of the face, since it is bound by under 0.7 eV, if at all, and so probably spreads into the vacuum.", "Another cut of this face gives 0.68 J/m²."]}, "run_times": {"this_property": ["The learned potential PET-OMat, first guess at the structure, which DFT may not use (28 atoms): 21 s on 4 vCPUs (AMD EPYC).", "The learned potential PET-OMat, screening and relaxations of candidate slabs, 4 runs: from 3.2 min (at most 128 atoms, 1 face) to 18 min (at most 128 atoms, 12 faces) on 16 vCPUs (AMD EPYC), summing to 31 min.", "r²SCAN relaxation in a fixed cell, 10 runs (cell with vacuum): from 18 s (84 atoms, 9 k-points, 4 steps) to 61 s (140 atoms, 6 k-points, 6 steps) on 16 vCPUs (AMD EPYC), summing to 5.0 min.", "r²SCAN single point, 12 runs (cell with vacuum): from 16 s (84 atoms, 4 k-points) to 60 s (84 atoms, 16 k-points) on 16 vCPUs (AMD EPYC), summing to 5.4 min.", "r²SCAN single point, 6 runs: from 11 s (28 atoms, 54 k-points) to 30 s (56 atoms, 4 k-points, cell with vacuum) on 4 vCPUs (AMD EPYC), summing to 2.2 min.", "r²SCAN single point with band energies, 5 runs (cell with vacuum): from 39 s (84 atoms, 16 k-points, bands at 16 k-points) to 79 s (140 atoms, 9 k-points, bands at 14 k-points) on 16 vCPUs (AMD EPYC), summing to 4.5 min.", "r²SCAN single point with band energies, 2 runs (28 atoms, bands at 1 k-point): 9 s (3×3×3 k-mesh) and 10 s (24 k-points) on 4 vCPUs (AMD EPYC).", "HSE06 single point, 6 runs: from 13 s (28 atoms, 3×3×3 k-mesh) to 73 s (84 atoms, 4 k-points, cell with vacuum) on 16 vCPUs (AMD EPYC), summing to 3.9 min.", "Together these used 13 vCPU-hours.", "These runs were for 5 cuts of its faces together."]}}